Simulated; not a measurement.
{"series": "The electrode's outermost N site at interface 1, in a stack of amorphous HfO₂ between TaN(001) electrodes with 4.8 more O per nm², by what takes it", "what_changes": "what takes it", "about": "These values are gathered from the members' own records, and the series may have further members that aren't given here. A pair of members is compared in the methods that have both. The methods disagree on it if two put it in opposite orders, each by more than any stated margin, and it's otherwise too close to tell if one is within that margin. Signs are counted likewise. A percentage is null where the mean size is within the margin. Agreement between methods doesn't show that they're right.", "quantities": [{"quantity": "the formation energy at the electrode's Fermi level, with atoms from their elements, in eV", "methods_and_checks": ["Plane-wave PAW DFT, with waves that fade out about a cutoff of 510 eV and end at 561, a shifted 2×2×1 k-mesh and 0.2 eV of Gaussian smearing, extrapolated to none. The meta-GGA r²SCAN relaxed all the atoms, and so did the screened hybrid HSE06 for a defect that was put over 3.5 Å into the oxide. The other values, with the meta-GGA LAK's and the GGA PBEsol's, are single points on r²SCAN's structures. Each functional's last run had a search for lower electronic states, and a free spin unless a note says otherwise. A hybrid gives the oxide the widest gap of these, and is the least suited to the metal. Against 10 measured barriers for electrons, in stacks with stoichiometric interfaces, HSE06 was 1.34 eV off on average (42% of their size), mostly too low. That failed our check, as it did no better between like cases than predicting no change. Against 8 measured barriers for electrons, in stacks with oxidised interfaces, HSE06 was 0.80 eV off on average (25% of their size), mostly too low. That failed our check, as it did no better between like cases than predicting no change. A defect's shift of the barrier had the measured sign in 9 of 9 cases in HSE06, as a median over sites, though 7 of those medians were under 0.1 eV. No formation energy or size of a shift was checked. The cell is neutral, so any charge on the defect comes from the electrodes, whose Fermi level sets it. Every value is for this cell's 8.0 × 10¹³ defects per cm², with no correction to a lone defect. Inside the oxide that density favours smaller charges, lowers a positive defect's levels and raises a negative one's. No value has vibrations or temperature. The site lies in the electrode's outer plane at interface 1, where N113 had five Ta and one Hf."], "members": [{"member": "O", "HSE06": -1.58, "LAK": -1.86, "r²SCAN": -1.61, "PBEsol": -1.32}, {"member": "a vacancy", "note": "In r²SCAN the bonding also changed over 5 Å from the defect (Hf223–O302 and Ta129–O302), which is particular to this model, and the bands' shifts include that dipole. Atoms there moved by up to 1.0 Å, so in another cell the energy could differ by half an eV or more. The barrier's shift is this form's, and not the defect's in general. In r²SCAN another form, in which no atom has left its site, is as low, within 0.01 eV, and at this cell's density shifts it by +0.00 eV instead of −0.15.", "HSE06": 2.08, "LAK": 1.89, "r²SCAN": 2.4, "PBEsol": 2.67}], "agreement": {"margin": 0.05, "all methods": {"on_each_member's_sign": {"agree": 2, "disagree": 0}, "on_each_pair's_order": {"agree": 1, "disagree": 0}}, "LAK against HSE06": {"on_each_member's_sign": {"agree": 2, "disagree": 0}, "on_each_pair's_order": {"agree": 1, "disagree": 0}, "mean_difference": -0.235, "mean_absolute_difference_as_percent_of_the_mean_size": 12.8, "mean_absolute_difference_in_changes_between_members_as_percent_of_their_mean_size": 2.5}, "r²SCAN against HSE06": {"on_each_member's_sign": {"agree": 2, "disagree": 0}, "on_each_pair's_order": {"agree": 1, "disagree": 0}, "mean_difference": 0.145, "mean_absolute_difference_as_percent_of_the_mean_size": 9.6, "mean_absolute_difference_in_changes_between_members_as_percent_of_their_mean_size": 9.6}, "PBEsol against HSE06": {"on_each_member's_sign": {"agree": 2, "disagree": 0}, "on_each_pair's_order": {"agree": 1, "disagree": 0}, "mean_difference": 0.425, "mean_absolute_difference_as_percent_of_the_mean_size": 23.2, "mean_absolute_difference_in_changes_between_members_as_percent_of_their_mean_size": 9.0}}}, {"quantity": "the shift of the electron barrier at the nearer interface, in eV", "methods_and_checks": ["Plane-wave PAW DFT, with waves that fade out about a cutoff of 510 eV and end at 561, a shifted 2×2×1 k-mesh and 0.2 eV of Gaussian smearing, extrapolated to none. The meta-GGA r²SCAN relaxed all the atoms, and so did the screened hybrid HSE06 for a defect that was put over 3.5 Å into the oxide. The other values, with the meta-GGA LAK's and the GGA PBEsol's, are single points on r²SCAN's structures. Each functional's last run had a search for lower electronic states, and a free spin unless a note says otherwise. A hybrid gives the oxide the widest gap of these, and is the least suited to the metal. Against 10 measured barriers for electrons, in stacks with stoichiometric interfaces, HSE06 was 1.34 eV off on average (42% of their size), mostly too low. That failed our check, as it did no better between like cases than predicting no change. Against 8 measured barriers for electrons, in stacks with oxidised interfaces, HSE06 was 0.80 eV off on average (25% of their size), mostly too low. That failed our check, as it did no better between like cases than predicting no change. A defect's shift of the barrier had the measured sign in 9 of 9 cases in HSE06, as a median over sites, though 7 of those medians were under 0.1 eV. No formation energy or size of a shift was checked. The cell is neutral, so any charge on the defect comes from the electrodes, whose Fermi level sets it. Every value is for this cell's 8.0 × 10¹³ defects per cm², with no correction to a lone defect. Inside the oxide that density favours smaller charges, lowers a positive defect's levels and raises a negative one's. No value has vibrations or temperature. The site lies in the electrode's outer plane at interface 1, where N113 had five Ta and one Hf."], "members": [{"member": "O", "HSE06": -0.02, "LAK": -0.02, "r²SCAN": -0.02, "PBEsol": -0.02}, {"member": "a vacancy", "note": "In r²SCAN the bonding also changed over 5 Å from the defect (Hf223–O302 and Ta129–O302), which is particular to this model, and the bands' shifts include that dipole. Atoms there moved by up to 1.0 Å, so in another cell the energy could differ by half an eV or more. The barrier's shift is this form's, and not the defect's in general. In r²SCAN another form, in which no atom has left its site, is as low, within 0.01 eV, and at this cell's density shifts it by +0.00 eV instead of −0.15.", "HSE06": -0.16, "LAK": -0.15, "r²SCAN": -0.15, "PBEsol": -0.14}], "agreement": {"margin": 0.02, "all methods": {"on_each_member's_sign": {"agree": 1, "disagree": 0, "too_close_to_tell": 1}, "on_each_pair's_order": {"agree": 1, "disagree": 0}}, "LAK against HSE06": {"on_each_member's_sign": {"agree": 1, "disagree": 0, "too_close_to_tell": 1}, "on_each_pair's_order": {"agree": 1, "disagree": 0}, "mean_difference": 0.005, "mean_absolute_difference_as_percent_of_the_mean_size": 5.6, "mean_absolute_difference_in_changes_between_members_as_percent_of_their_mean_size": 7.1}, "r²SCAN against HSE06": {"on_each_member's_sign": {"agree": 1, "disagree": 0, "too_close_to_tell": 1}, "on_each_pair's_order": {"agree": 1, "disagree": 0}, "mean_difference": 0.005, "mean_absolute_difference_as_percent_of_the_mean_size": 5.6, "mean_absolute_difference_in_changes_between_members_as_percent_of_their_mean_size": 7.1}, "PBEsol against HSE06": {"on_each_member's_sign": {"agree": 1, "disagree": 0, "too_close_to_tell": 1}, "on_each_pair's_order": {"agree": 1, "disagree": 0}, "mean_difference": 0.01, "mean_absolute_difference_as_percent_of_the_mean_size": 11.1, "mean_absolute_difference_in_changes_between_members_as_percent_of_their_mean_size": 14.3}}}]}